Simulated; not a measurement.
{"formula": "Ni2AuZn3", "space_group": "P4/mmm", "property": "Mössbauer parameters", "of": {"nucleus": "197Au"}, "method": {"name": "r²SCAN", "program": "dft", "known_error": "Those of linear gold(I) were 11 to 38% too small, and those of square-planar gold(III) up to 1.9 mm/s off, most of all where the measured one is near zero."}, "notes": ["Spin–orbit coupling is left out, which can move the gradients at and beside Au. In our tests it moved some heavy elements' by next to nothing, and Bi's in Bi₂Se₃ by over half."], "structure": {"cell": {"a": 2.75, "c": 10.292}, "sites": [["Ni", "2g", 0, 0, 0.3499], ["Au", "1a", 0, 0, 0], ["Zn", "1d", 0.5, 0.5, 0.5], ["Zn", "2h", 0.5, 0.5, 0.1993]], "relaxed_in": "r²SCAN", "starting_structure": "a calculated one from the Alexandria database"}, "values": {"sites": {"Au": {"isomer_shift_mm_per_s": null, "quadrupole_splitting_mm_per_s": 1.57, "Vzz_1e21_V_per_m2": 14.8, "asymmetry": 0, "Vzz_axis": "along c"}}}, "ground_state": {"method": "r²SCAN", "program": "dft", "energy_above_hull_meV_per_atom": 21, "magnetic_order": "none"}, "notes_on_the_results": {"notes": ["The parameters are for atoms at rest. Velocities are for the γ ray of 77.3 keV. The splitting has the sign of eQVzz, for the ground level's tabulated quadrupole moment Q of +547 mb (Stone, IAEA, INDC(NDS)-0833, 2021).", "At Au the isomer shift comes out as +1.66 mm/s.", "By Löwdin's projections in the DFT code, Au's d orbitals hold 9.76 electrons, and dxy + dx²−y² − (dxz + dyz)/2 − dz² is −0.03, with z along the axis of Vzz. These counts move charge from anions to cations, so they compare only between sites with like neighbours, and to about 0.03 electron. A positive imbalance makes Vzz more positive, but uneven p orbitals, which aren't counted, often outweigh it.", "The isomer shift is against a source in Pt, from the density at the nucleus by a straight line that is fitted to the measured shifts of 12 sites. It misses those by nearly a fifth of their range, so the shift isn't given as a value."]}, "run_times": {"this_property": ["r²SCAN single point with electric field gradients (6 atoms, 5,000 k-points): 56 s on 4 vCPUs (Intel Xeon).", "r²SCAN single point with electric field gradients on a coarser k-mesh as a check (6 atoms, 2,312 k-points): 27 s on 4 vCPUs (Intel Xeon).", "r²SCAN single point (6 atoms, 1,176 k-points): 21 s on 4 vCPUs (AMD EPYC).", "Together these used 6.9 vCPU-minutes."]}}